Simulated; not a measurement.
{"formula": "Ba4Sr3Ca4", "space_group": "C2/m", "property": "Bader charges", "method": {"name": "r²SCAN, with Bader's analysis of the density", "program": "our DFT code", "known_error": "In our tests on over 100 crystals, our DFT code's and VASP's mean charges of an element differed by 0.01 e in the median, and by about 0.3 e at most, in perchlorates, where our DFT code's match a calculation with all the electrons."}, "notes": ["Sites are numbered by element in the order of the structure's list, and are given only where an element's atoms differ by 0.05 e or more.", "A Bader charge is not an oxidation state: in a salt it's usually smaller, and in an alloy it also counts how the atoms share the space.", "Our own script averages the atoms' charges, and gives any maximum of the density on a bond between two like atoms of a non-metal or metalloid to those atoms."], "caution": "Some of these results are doubtful; see the notes after them.", "values": {"mean_charges_e": null}, "structure": {"cell": {"a": 43.434, "b": 6.659, "c": 4.082, "beta": 92.17}, "sites": [["Ba", "4i", 0.0892, 0, 0.7145], ["Ba", "4i", 0.2735, 0, 0.1641], ["Sr", "2a", 0, 0, 0], ["Sr", "4i", 0.3645, 0, 0.9152], ["Ca", "4i", 0.1807, 0, 0.4485], ["Ca", "4i", 0.457, 0, 0.6584]], "relaxed_in": "r²SCAN", "starting_structure": "a calculated one from the Alexandria database"}, "ground_state": {"method": "r²SCAN", "program": "our DFT code", "energy_above_hull_meV_per_atom": 32, "magnetic_order": "antiferromagnetic"}, "notes_on_the_results": {"notes": ["A run for this analysis departs from the ground state's: a moment differs by 0.25 μB. So one of the two isn't converged, or they are in different states. For that reason its figures, which follow, don't count as the crystal's values.", "Bader charges, in e, as each element's mean: Ba +0.31, Sr +0.38 and Ca −0.60.", "Where an element's atoms differ, their charges by site are: Sr1 +0.53, Sr2 +0.30, Ca1 −0.64 and Ca2 −0.56.", "The atoms' regions have mean volumes, in Å³, of: Ba 51.1, Sr 45.6 and Ca 62.0.", "The remaining notes are on the crystal's structure and ground state.", "Only some starts reach its moments, and DFT often gives such a metal moments that the real one lacks, so this one's may not be real.", "In its magnetic order, a distortion strains the crystal by up to 2.7% and shifts atoms by up to 0.03 Å, which is averaged out in the structure that is given."]}, "run_times": {"this_property": ["Our DFT code, r²SCAN single point with Bader charges (22 atoms, 84 k-points, spin-polarised): 8.4 min on 16 vCPUs (Intel Xeon).", "Our DFT code, r²SCAN single point with Bader charges (22 atoms, 84 k-points, spin-polarised): 21 min on 32 vCPUs (AMD EPYC).", "Together these used 14 vCPU-hours."]}}